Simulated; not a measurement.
{"formula": "Ba2La2CoTe2O12", "space_group": "R-3", "property": "surface energy and band edges", "of": {"face": "(0 0 0 1)", "termination": "Ba, with 3 O at 0.59 Å beneath it as cut"}, "method": {"name": "r²SCAN+U (U = 2.3 eV on Co) on a slab, with HSE06 for the band edges that are marked so", "program": "dft", "known_error": "Magnets with a gap are untested, and on ten faces of other crystals ionisation energies were on average 0.8 eV too low in r²SCAN and 0.4 eV off in HSE06, and up to 1.7 and 1.1 too low. No slab in those tests had a U."}, "notes": ["The slab was started in the crystal's magnetic order, and no other was tried at the face.", "The moments are sizes, for each element's outermost atoms, however deep those lie. Each is within a sphere whose radius is about 0.4 of its atom's shortest bond, so a change in that bond at the face changes the value by that alone.", "The cut breaks 21.2 Ba–O (2.82 Å) bonds per nm², for the two new faces together.", "In the slab's middle, the orbitals that have a U started from the crystal's own filling. Near its faces they went on from a thinner slab's, which had started from that too. The free atoms were slightly shaken. The outer ions' other fillings weren't searched, and one may lie lower.", "The slab is bare and stoichiometric. A learned potential (PET-OMat) chose its cut and starting positions, from which r²SCAN+U relaxed it, with its middle held. A reconstruction may have been missed.", "The values leave out spin–orbit coupling.", "The remaining notes are on the crystal's structure and ground state.", "In our tests on oxides, the gap in r²SCAN with a U missed measured ones by 0.5 eV on average, and was about as often too wide as too narrow.", "r²SCAN+U can choose the wrong magnetic order, or give one to a crystal that really has none."], "caution": "Some of these results are doubtful; see the notes after them.", "structure": {"cell": {"a": 5.721, "c": 27.725}, "sites": [["Ba", "6c", 0, 0, 0.1367], ["La", "6c", 0, 0, 0.2894], ["Co", "3a", 0, 0, 0], ["Te", "6c", 0, 0, 0.4147], ["O", "18f", -0.0042, 0.4576, 0.8846], ["O", "18f", 0.0289, 0.5768, 0.2958]], "relaxed_in": "r²SCAN+U (U = 2.3 eV on Co)", "starting_structure": "a calculated one from the Open Quantum Materials Database", "slab": {"atoms": 114, "thickness_A": 27.7, "surface_cell": {"a": 5.72, "b": 9.91, "gamma": 90.0}}}, "values": {"surface_energy_J_per_m2": 0.52, "ionisation_energy_eV": 4.29, "electron_affinity_eV": 1.09, "ionisation_energy_hse06_eV": 4.78, "electron_affinity_hse06_eV": 0.78, "gap_at_face_eV": 3.2, "tensile_surface_stress_averaged_over_directions_N_per_m": 0.2, "outer_atoms_move_out_from_slab_middle_A": {"Ba": -0.21}, "moment_within_spheres_of_topmost_atoms_μB": {"Co": 2.61}, "their_moment_within_spheres_in_the_crystal_μB": {"Co": 2.62}}, "ground_state": {"method": "r²SCAN+U", "program": "dft", "energy_above_hull_meV_per_atom": 0, "magnetic_order": "antiferromagnetic"}, "notes_on_the_results": {"notes": ["In HSE06 the crystal and the slab may have their open shells in different states, so its band edges are less sure."]}, "run_times": {"this_property": ["The learned potential PET-OMat, first guess at the structure, which DFT may not use (38 atoms): 12 s on 4 vCPUs (AMD EPYC).", "The learned potential PET-OMat, screening and relaxations of candidate slabs, 5 runs: from 12 s (at most 96 atoms) to 12 min (at most 200 atoms, 7 faces) on 16 vCPUs (Intel Xeon), summing to 21 min.", "r²SCAN+U relaxation in a fixed cell, 10 runs (spin-polarised): from 2.1 min (38 atoms, 32 k-points, 5 steps) to 11 min (114 atoms, 6 k-points, cell with vacuum, 7 steps) on 16 vCPUs (AMD EPYC), summing to 55 min.", "r²SCAN+U relaxation in a fixed cell (190 atoms, 4 k-points, spin-polarised, cell with vacuum, 7 steps): 11 min on 32 vCPUs (AMD EPYC).", "r²SCAN+U single point, 15 runs (spin-polarised): from 22 s (38 atoms, 36 k-points) to 11 min (190 atoms, 6 k-points, cell with vacuum) on 16 vCPUs (AMD EPYC), summing to 43 min.", "r²SCAN+U single point with band energies, 6 runs (spin-polarised): from 12 s (38 atoms, 12 k-points, bands at 1 k-point) to 32 min (190 atoms, 6 k-points, bands at 14 k-points, cell with vacuum) on 16 vCPUs (AMD EPYC), summing to 66 min.", "HSE06 single point (38 atoms, 12 k-points, spin-polarised): 1.8 min on 16 vCPUs (AMD EPYC).", "HSE06 single point, 3 runs (76 atoms, spin-polarised, cell with vacuum): from 1.9 h to 3.4 h (both of those: 3 k-points) on 32 vCPUs (AMD EPYC), summing to 8.1 h.", "HSE06 single point, out of memory (114 atoms, 4 k-points, spin-polarised, cell with vacuum): 77 s on 16 vCPUs (AMD EPYC).", "Together these used 315 vCPU-hours.", "These runs were for 4 cuts of its faces together."]}}